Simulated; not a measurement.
{"formula": "AgCuCdSiTe4", "space_group": "I-4", "property": "point defect", "of": {"defect": "In on Cd's site"}, "method": {"name": "HSE06 supercell at one k-point, with the atoms held where r²SCAN+rVV10 left them after a search in PBEsol, and corrected for its size", "program": "VASP 6.6.1, with our DFT code for the band gap and the permittivities, and pydefect 0.10.1 for the correction", "known_error": "Twenty donors' levels were 0.13 eV from measured ones on average, but the eight deeper than 0.1 eV were 0.3 off and the worst 1.2."}, "notes": ["Charges from +1 to −1 were calculated, in a supercell of 48 atoms whose images lie 11.5 Å apart. There, at one mean-value k-point, away from Γ, VASP relaxed nine defect structures with PBEsol, and then, with r²SCAN+rVV10, the best at each charge that the defect held. A relaxation stops, often at its first step in the second functional, once it is predicted to gain under 4 meV more in the first or 8 meV in the second, and that gain is counted. One that runs out of steps may have up to 50 meV left. The size correction (after Kumagai and Oba) uses a static permittivity of 11.9 to 12.7 by axis.", "Only the nearest neighbours are listed, so longer bonds may be left out.", "The remaining notes are on the crystal's structure and ground state.", "r²SCAN+rVV10 puts Cu's and Ag's filled d levels too high, so such a compound's gap is typically 0.6 to 1.1 eV too narrow, and can close.", "With spin–orbit coupling a gap in r²SCAN+rVV10 is usually too narrow, so it needn't be nearer the real one than the gap without."], "caution": "Some of these results are doubtful; see the notes after them.", "values": {"host_band_gap_eV": 1.16, "stable_charges": [1, 0, -1], "transition_levels": [{"charges": "+1/0", "above_valence_band_eV": 1.03, "below_conduction_band_eV": 0.14}, {"charges": "0/-1", "above_valence_band_eV": 1.16, "below_conduction_band_eV": 0.01}]}, "structure": {"cell": {"a": 6.231, "c": 12.021}, "sites": [["Ag", "2a", 0, 0, 0], ["Cu", "2b", 0, 0, 0.5], ["Cd", "2c", 0, 0.5, 0.25], ["Si", "2d", 0, 0.5, 0.75], ["Te", "8g", 0.2151, 0.2581, 0.6214]], "relaxed_in": "r²SCAN+rVV10", "starting_structure": "a calculated one from the Open Quantum Materials Database"}, "ground_state": {"method": "r²SCAN+rVV10", "program": "our DFT code", "energy_above_hull_meV_per_atom": 12, "magnetic_order": "none"}, "notes_on_the_results": {"notes": ["VASP then ran HSE06 on three of the defect's structures and on the perfect cell, with the atoms held. Those are the states that were stable in r²SCAN or might become so, and the hybrid hasn't tested any other charge. The valence-band top is the perfect cell's highest level, moved by r²SCAN's step from its k-point to the true top, and the gap of 1.2 eV is HSE06's by our DFT code. These values leave out spin–orbit coupling, which narrows the ground state's gap by 0.18 eV.", "As the Fermi level rises through the gap, the defect's charge goes from +1 to 0, then −1. (+1/0) lies 1.03 eV above the valence-band top and 0.14 eV below the conduction-band bottom. (0/−1) lies 1.16 eV above the valence-band top and 0.01 eV below the conduction-band bottom.", "Counting from the valence-band top, the study from r²SCAN+rVV10's energies, in the same gap, has (+1/0) at 1.00 eV; (0/−1) at 1.11 eV.", "At a charge of +1, it has 4 Te at 2.85 Å, where Cd had 4 Te at 2.85 Å. At a charge of 0, with one unpaired electron and 34% of the atoms' spin on one In, it has 4 Te at 2.96 Å, where Cd had 4 Te at 2.85 Å. At a charge of −1, it has 4 Te at 2.96 to 3.54 Å, 1 Ag at 3.01 Å, 1 Cu at 3.01 Å and 1 Si at 3.47 Å, where Cd had 4 Te at 2.85 Å (of which 1 Te is now 4.15 Å away), and lies 1.6 Å off the site.", "The charge 0 is stable by only 0.06 eV, which is within this method's error, so it may not be stable at all. The level (0/−1) lies so near the conduction-band bottom that the charge −1 may not be stable."]}, "run_times": {"this_property": ["Our DFT code, r²SCAN single point, 2 runs (8 atoms): 13 s (36 k-points) and 16 s (200 k-points) on 4 vCPUs.", "Our DFT code, r²SCAN single point with band energies, 3 runs (8 atoms): from 21 s (5×5×5 k-mesh, bands at 3 k-points) to 62 s (5×5×5 k-mesh, bands at 87 k-points) on 4 vCPUs (Intel Xeon), summing to 1.8 min.", "Our DFT code, HSE06 single point with band energies (8 atoms, 75 k-points, bands at 1 k-point): 65 s on 16 vCPUs (AMD EPYC).", "Our DFT code, HSE06 single point (8 atoms, 75 k-points): 52 s on 16 vCPUs (AMD EPYC).", "Our DFT code, r²SCAN DFPT Γ-point phonons, permittivity and Born charges with their ground state (8 atoms, 200 k-points, further k-points of its own for the field's response): 1.9 min on 16 vCPUs (AMD EPYC).", "pydefect, finite-size charge corrections, 10 runs: 2 to 4 s each on 4 vCPUs, summing to 28 s.", "Its runs, timed or not, include those on the perfect crystal, and the semilocal search for the defect's structures."]}}